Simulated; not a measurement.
{"formula": "Ca2Mg5Zn2Al", "space_group": "P4/mbm", "property": "electric field gradients and quadrupole couplings", "method": {"name": "r²SCAN", "program": "dft", "known_error": "In our tests on 74 crystals, 83 quadrupole couplings of various elements lay typically 10% from the measured ones, and within 25% four times in five, though small ones can be far off."}, "notes": ["The gradients are for atoms at rest. Vzz is the tensor's principal value of largest size. A coupling is the size of eQVzz/h, for the isotope's tabulated quadrupole moment Q (Stone, IAEA, INDC(NDS)-0833, 2021). A site's number counts its element's sites in the structure's order."], "caution": "Some of these results are doubtful; see the notes after them.", "structure": {"cell": {"a": 10.126, "c": 4.492}, "sites": [["Ca", "4g", 0.1828, 0.6828, 0], ["Mg", "2c", 0, 0.5, 0.5], ["Mg", "8j", 0.0626, 0.2062, 0.5], ["Zn", "4g", 0.3906, 0.8906, 0], ["Al", "2a", 0, 0, 0]], "relaxed_in": "r²SCAN", "starting_structure": "a calculated one from the Alexandria database"}, "values": {"sites": {"Ca": {"Vzz_1e21_V_per_m2": 1.24, "asymmetry": 0.81, "isotope": "43Ca", "quadrupole_coupling_size_MHz": 1.22, "highest_NQR_line_MHz": 0.243}, "Mg1": {"Vzz_1e21_V_per_m2": -1.35, "asymmetry": 0.47, "isotope": "25Mg", "quadrupole_coupling_size_MHz": 6.51, "highest_NQR_line_MHz": 1.88}, "Mg2": {"Vzz_1e21_V_per_m2": 0.23, "asymmetry": 0.57, "isotope": "25Mg", "quadrupole_coupling_size_MHz": 1.11, "highest_NQR_line_MHz": 0.316}, "Zn": {"Vzz_1e21_V_per_m2": -3.42, "asymmetry": 0.59, "isotope": "67Zn", "quadrupole_coupling_size_MHz": 10.1, "highest_NQR_line_MHz": 2.86}, "Al": {"Vzz_1e21_V_per_m2": -1.01, "asymmetry": 0.0, "Vzz_axis": "along c", "isotope": "27Al", "quadrupole_coupling_size_MHz": 3.59, "highest_NQR_line_MHz": 1.08}}}, "ground_state": {"method": "r²SCAN", "program": "dft", "energy_above_hull_meV_per_atom": 84, "magnetic_order": "none"}, "notes_on_the_results": {"notes": ["At Al, a coarser mesh of k-points changes the gradient by 6%.", "By Löwdin's projections, Al's p orbital along the axis of Vzz holds 1.14 electrons, and the two across it 1.03 each on average. These counts move charge from anions to cations, so they compare only between sites with like neighbours, and to about 0.03 electron. In our tests an imbalance of under 0.2 electron followed the gradient poorly.", "At Ca, Mg1, Mg2 and Zn, a coarser mesh of k-points may change the gradient by up to a quarter, or by 0.04 × 10²¹ V/m² where it is small.", "Where the asymmetry is near 1, Vzz's sign and axis say little."]}, "run_times": {"this_property": ["r²SCAN single point with electric field gradients, 2 runs (20 atoms): 17 s (192 k-points) and 29 s (400 k-points) on 16 vCPUs (Intel Xeon).", "r²SCAN single point (20 atoms, 192 k-points): 21 s on 16 vCPUs (Intel Xeon).", "Together these used 18 vCPU-minutes."]}}